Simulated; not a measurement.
{"formula": "NaCaYCl6", "space_group": "P-31c", "property": "relaxed structure and formation energy", "method": {"name": "r²SCAN+rVV10", "program": "dft"}, "notes": ["A learned potential took the relaxation's first steps, and DFT finished it. No distortion of lower symmetry was looked for, except any that an order of spins or orbitals brings, so the crystal may be unstable against one.", "The hull is built from a list of measured and predicted phases of these elements, in the same method. Most of those were relaxed by a learned potential and then loosely by DFT, which in a few left the potential's cell as it was.", "In our tests the cohesive energies of 22 transition metals missed by 0.4 eV per atom on average, and a compound carries its elements' errors in proportion.", "The formation energy is relative to bcc Na, fcc Ca, hcp Y (ferromagnetic in r²SCAN+rVV10, unlike the real metal; the moments lower that metal by about 40 meV per Y atom) and Cl₂ molecules.", "Our list of phases has no other structure of this formula, so none was compared.", "The gap of a halide in r²SCAN+rVV10 is typically 25 to 35% too narrow, by our tests."], "values": {"formation_energy_eV_per_atom": -2.61, "energy_above_hull_meV_per_atom": 7, "cohesive_energy_eV_per_atom": 4.34, "band_gap_eV": 5.35, "gap_is_direct": false, "least_direct_gap_eV": 5.47, "density_g_per_cm3": 2.48, "volume_Å3_per_atom": 27.09, "magnetic_order": "none", "dimensions_of_bonding": 3, "is_polar": false, "nearest_neighbours_Å": {"Y–Cl": 2.64, "Ca–Cl": 2.72, "Na–Cl": 2.83}, "neighbours": {"Na": "6 Cl at 2.83 Å [NaCl₆ octahedron, angles 86 to 94°]", "Ca": "6 Cl at 2.72 Å [CaCl₆ octahedron, angles 83 to 94°]", "Y": "6 Cl at 2.64 Å [YCl₆ octahedron]", "Cl": "1 Y at 2.64 Å, 1 Ca at 2.72 Å and 1 Na at 2.83 Å"}, "shortest_distances_of_other_pairs_Å": {"Ca–Y": 3.97}, "lowest_mixture_of_other_formulas": [{"formula": "NaYCl4", "space_group": "P-1", "share_of_atoms": 0.667, "formation_energy_eV_per_atom": -2.521, "structure_is_from": "the Materials Project"}, {"formula": "CaCl2", "space_group": "Pbca", "share_of_atoms": 0.333, "formation_energy_eV_per_atom": -2.808, "structure_is_by_analogy": true}], "energy_above_that_mixture_meV_per_atom": 7}, "structure": {"cell": {"a": 6.869, "c": 11.932}, "sites": [["Na", "2b", 0, 0, 0], ["Ca", "2c", "1/3", "2/3", 0.25], ["Y", "2d", "2/3", "1/3", 0.25], ["Cl", "12i", 0.0094, 0.3521, 0.6269]], "relaxed_in": "r²SCAN+rVV10", "before_relaxation": {"source": "a calculated one from the Alexandria database", "space_group": "P-31c", "cell": {"a": 6.986, "c": 12.424}, "sites": [["Na", "2b", 0, 0, 0], ["Ca", "2c", "1/3", "2/3", 0.25], ["Y", "2d", "2/3", "1/3", 0.25], ["Cl", "12i", 0.0105, 0.3573, 0.6307]]}}, "notes_on_the_results": {"notes": ["Through its 6 Cl, Na shares corners with 6 Ca and 6 Y. Through its 6 Cl, Ca shares edges with 3 Y, and corners with 6 Na. Through its 6 Cl, Y shares edges with 3 Ca, and corners with 6 Na.", "The CaCl₂ in the mixture lies 10 meV per atom below a measured form, which is in space group Pnnm (COD 1011280).", "The relaxed crystal is itself among the listed phases, one from Alexandria.", "No moments survive from a start with parallel spins.", "The band gap is indirect, from Γ to M. The least direct gap lies at M."], "on_the_method": {"known_error": "On compounds with a large volume per atom in our tests, it missed measured formation enthalpies by 0.06 eV per atom and volumes by 1.7% on average. Its competing phases and elements may have used any of our builds. Put on one zero, their energies agreed within 0.13 meV per atom in nine of ten, but about one magnetic run in fifty ended in another state."}}, "run_times": {"relaxation_and_ground_state": ["The learned potential PET-MAD, first guess at the structure, which DFT may not use (18 atoms): 10 s on 4 vCPUs (AMD EPYC).", "r²SCAN+rVV10 single point (18 atoms, 32 k-points, spin-polarised): 11 s on 4 vCPUs (AMD EPYC).", "r²SCAN+rVV10 single point (18 atoms, 96 k-points): 9 s on 16 vCPUs (Intel Xeon).", "r²SCAN+rVV10 relaxation (18 atoms, 32 k-points, 5 steps): 8 s on 16 vCPUs (Intel Xeon).", "r²SCAN+rVV10 single point with band energies (18 atoms, 32 k-points, bands at 24 k-points): 10 s on 16 vCPUs (Intel Xeon).", "r²SCAN+rVV10 single point with band energies (18 atoms, 32 k-points, bands at 9 k-points): 21 s on 4 vCPUs (Intel Xeon).", "Together these used 10 vCPU-minutes."]}}